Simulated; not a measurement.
{"formula": "GaN", "space_group": "P6_3mc", "property": "a dopant's or impurity's charge states, levels and formation energy", "of": {"defect": "interstitial Ru"}, "series": ["Guests between the atoms in GaN (P6_3mc)", "Ru between the atoms in different crystals"], "results": {"r²SCAN": {"method": {"name": "r²SCAN supercell at one k-point, searched from several starting structures in PBEsol, corrected for its size, and set against HSE06's band edges, with the energies of the states that are stable or nearly so from a larger supercell of 140 atoms", "program": "VASP 6.6.1 for the supercells and the alignment of the band edges, and our DFT code for the host's permittivities, gap in HSE06 and competing phases, with our own scripts for the search, the relaxations and the size correction", "known_error": "As it's run here, against 10 measured levels of interstitials (all in Si or Ge), this method was 0.08 eV off on average, or 7% of the gap (18% at worst), where guessing mid-gap is 27% off. Any that it didn't find in the gap (2) count as at its edge. That passed our mark. As it's run here, against 33 measured levels of 4d and 5d metals on a site (21 in Si or Ge), this method was 0.18 eV off on average, or 14% of the gap (35% at worst), and mostly too high, where guessing mid-gap is 26% off. Any that it didn't find in the gap (5) count as at its edge. That passed our mark. The tests of the method as it's run here weren't blind: the calculation, and our rules for which values count, were refined after results on those cases had been seen, though nothing was fitted to them. Formation energies were checked only for 8 interstitial 3d metals in Si, and were 0.43 eV (16%) from measured ones on average, and mostly too low.", "formation_energies": "They are VASP's, all lowered by 0.16 eV, which is our DFT code's difference from it on single points at a charge of +2, each with its own elements. That is because VASP's PAW files here are lighter."}, "values": {"host_band_gap_in_HSE06_eV": 3.21, "stable_charges": [3, 2, 1, 0, -1], "transition_levels": [{"charges": "+3/+2", "above_valence_band_eV": 0.15, "below_conduction_band_eV": 3.06}, {"charges": "+2/+1", "rests_on": "the carrier's orbital in the distorted cell without it, which avoids self-interaction", "above_valence_band_eV": 2.43, "below_conduction_band_eV": 0.78, "kind": "electron localised at the defect"}, {"charges": "+1/0", "rests_on": "the carrier's orbital in the distorted cell without it, which avoids self-interaction", "above_valence_band_eV": 2.58, "below_conduction_band_eV": 0.64}, {"charges": "0/-1", "above_valence_band_eV": 3.21, "below_conduction_band_eV": 0.01}], "formation_energy_with_fermi_level_at_valence_band_top_eV": {"+4": 4.16, "+3": 4.0, "+2": 4.15, "+1": 6.58, "0": 9.16, "-1": 12.37, "-2": 16.51}, "formation_energy_with_fermi_level_in_mid_gap_eV": 7.36, "growth_for_these_energies": {"favours_the_defect": "most", "chemical_potentials_from_elements_at_0_K_eV": {"Ru": -0.79}, "in_equilibrium_with": ["N₂ gas at 1000 K and 1 bar", "solid RuGa₃ from the Materials Project"]}, "unpaired_electrons": {"+3": 1, "+2": 0, "+1": 1, "0": null, "-1": 1}, "capture_of_a_carrier": {"charge_before": 1, "captures": "hole", "zero_phonon_line_eV": 2.43, "relaxation_energy_eV": 0.84, "mean_phonon_energy_meV": 63, "huang_rhys_factor": 13.4, "classical_barrier_to_nonradiative_capture_eV": 0.76, "emission_peak_if_radiative_eV": 1.59, "emission_width_at_300_K_eV": 0.59}}, "bader_charges": {"method": "Bader's partition of r²SCAN's density in our DFT code, on VASP's structures and spins, in units of e. They are usually much smaller than formal charges.", "by_the_cell's_charge": {"+3": {"guest": 0.91, "nearest_neighbours": [{"element": "Ga", "count": 3, "mean_charge": 1.64, "in_the_perfect_crystal": 1.67}, {"element": "N", "count": 6, "mean_charge": -1.56, "in_the_perfect_crystal": -1.67}]}, "+2": {"guest": 0.64, "nearest_neighbours": [{"element": "Ga", "count": 3, "mean_charge": 1.62, "in_the_perfect_crystal": 1.67}, {"element": "N", "count": 6, "mean_charge": -1.6, "in_the_perfect_crystal": -1.67}]}, "0": {"guest": 0.03, "nearest_neighbours": [{"element": "N", "count": 1, "mean_charge": -1.35, "in_the_perfect_crystal": -1.67}]}, "−1": {"guest": -0.21, "nearest_neighbours": [{"element": "Ga", "count": 3, "mean_charge": 1.44, "in_the_perfect_crystal": 1.67}, {"element": "N", "count": 3, "mean_charge": -1.59, "in_the_perfect_crystal": -1.67}]}}}, "second_code": {"method": "Our DFT code repeated the stable states in r²SCAN as single points on VASP's structures and spins, with its own PAW files and its own energies of the elements. It then searched each for a lower electronic state, with the spin free and the atoms held. The structures, the band edges, any change in a larger supercell and any hydrogen-like estimate are taken from the first calculation, so those aren't checked. For a localised carrier only the closed shell at its structure was repeated, since its energy is taken from that.", "levels_above_valence_band": {"(+3/+2)": {"VASP_eV": 0.15, "dft_eV": 0.19, "difference_as_percent_of_the_gap": 1.2}, "(+2/+1)": {"VASP_eV": 2.43, "dft_eV": 2.41, "difference_as_percent_of_the_gap": -0.6}, "(+1/0)": {"VASP_eV": 2.58, "dft_eV": 2.56, "difference_as_percent_of_the_gap": -0.7}, "(0/−1)": {"VASP_eV": 3.21, "dft_eV": 3.19, "difference_as_percent_of_the_gap": -0.6}}, "formation_energy_from_the_elements_in_mid_gap": {"VASP_eV": 6.74, "dft_eV": 6.58, "difference_as_percent": -2.4}, "search_by_charge": {"+3": "It found no state more than 0.05 eV lower.", "+2": "It found no state more than 0.05 eV lower.", "0": "It found no state more than 0.05 eV lower.", "−1": "It found no state more than 0.05 eV lower."}}, "g0w0": {"method": "Our DFT code ran G₀W₀ from r²SCAN, without spin–orbit coupling, on the host's own cell, with a k-mesh of 5×5×3, and on the defect's closed shells, with the supercell's 72 sites and one k-point. A closed shell's quasiparticle gives the level with the atoms held, and our own code corrects that for the cell's size, taking its charge as a point. VASP's energy of the relaxation that follows is added where an electron leaves, and subtracted where one arrives. A level that takes several electrons at once is the mean of its steps. These levels weren't converged in the cell's size or checked against measurements, and a d or f level can depend strongly on the functional from which G₀W₀ starts.", "host's_gap_eV": 3.54, "levels": {"(+3/+2)": {"r²SCAN's_level_as_percent_of_HSE06's_gap": 5, "G₀W₀'s_level_above_its_valence_band_eV": 0.16, "as_percent_of_its_gap": 4, "steps": [{"from_charge": 2, "to_charge": 3, "G₀W₀'s_level_with_the_atoms_held_eV": -0.29, "r²SCAN's_relaxation_energy_in_the_first_supercell_eV": 0.41, "change_in_a_larger_supercell_eV": 0.04}]}, "(0/−1)": {"r²SCAN's_level_as_percent_of_HSE06's_gap": 100, "G₀W₀'s_level_above_its_valence_band_eV": 3.44, "as_percent_of_its_gap": 97, "steps": [{"from_charge": 0, "to_charge": -1, "G₀W₀'s_level_with_the_atoms_held_eV": 4.35, "r²SCAN's_relaxation_energy_in_the_first_supercell_eV": 0.74, "change_in_a_larger_supercell_eV": -0.18}]}}}}, "HSE06": {"method": {"name": "HSE06 supercell at one k-point, with the atoms relaxed from where r²SCAN left them after a search in PBEsol, and corrected for its size, with r²SCAN's changes of energy in a larger supercell of 140 atoms", "program": "Our DFT code, after the semilocal runs in VASP 6.6.1, with our own scripts for the search, the relaxations and the size correction", "known_error": "As it's run here, against 9 measured levels of interstitials (all in Si or Ge), this method was 0.13 eV off on average, or 12% of the gap (28% at worst), where guessing mid-gap is 26% off. Any that it didn't find in the gap (2) count as at its edge. That missed our pass mark, since it lacked over a fifth of the levels. It gave no value for 1 more. As it's run here, against 33 measured levels of 4d and 5d metals on a site (21 in Si or Ge), this method was 0.12 eV off on average, or 10% of the gap (32% at worst), and mostly too high, where guessing mid-gap is 26% off. Any that it didn't find in the gap (6) count as at its edge. That passed our mark. The tests of the method as it's run here weren't blind: the calculation, and our rules for which values count, were refined after results on those cases had been seen, though nothing was fitted to them."}, "values": {"host_band_gap_eV": 3.21, "stable_charges": [2, 0], "further_charges_may_be_stable": true, "transition_levels": [{"charges": "+2/0", "above_valence_band_eV": 2.56, "below_conduction_band_eV": 0.65}]}}, "DD-RSH-CAM": {"method": {"name": "DD-RSH-CAM supercell at one k-point, with the atoms relaxed from where r²SCAN left them after a search in PBEsol, and corrected for its size, with r²SCAN's changes of energy in a larger supercell of 140 atoms", "program": "Our DFT code, after the semilocal runs in VASP 6.6.1, with our own scripts for the search, the relaxations and the size correction", "known_error": "As it's run here, against 9 measured levels of interstitials (all in Si or Ge), this method was 0.23 eV off on average, or 20% of the gap (54% at worst), and mostly too high, where guessing mid-gap is 26% off. Any that it didn't find in the gap (2) count as at its edge. That missed our pass mark, since it lacked over a fifth of the levels. It gave no value for 1 more. As it's run here, against 31 measured levels of 4d and 5d metals on a site (21 in Si or Ge), this method was 0.17 eV off on average, or 13% of the gap (32% at worst), and mostly too high, where guessing mid-gap is 25% off. Any that it didn't find in the gap (6) count as at its edge. That passed our mark. It gave no value for 2 more. The tests of the method as it's run here weren't blind: the calculation, and our rules for which values count, were refined after results on those cases had been seen, though nothing was fitted to them."}, "values": {"host_band_gap_eV": 3.63, "stable_charges": [3, 2, 1, 0, -1], "transition_levels": [{"charges": "+3/+2", "above_valence_band_eV": 0.3, "below_conduction_band_eV": 3.33}, {"charges": "+2/+1", "above_valence_band_eV": 3.01}, {"charges": "+1/0", "above_valence_band_eV": 3.17, "below_conduction_band_eV": 0.47}, {"charges": "0/-1", "above_valence_band_eV": 3.58, "below_conduction_band_eV": 0.06}], "capture_of_a_carrier": {"charge_before": 1, "captures": "hole", "zero_phonon_line_eV": 3.01, "relaxation_energy_eV": 0.97, "mean_phonon_energy_meV": 66, "huang_rhys_factor": 14.6, "classical_barrier_to_nonradiative_capture_eV": 1.08, "emission_peak_if_radiative_eV": 2.04, "emission_width_at_300_K_eV": 0.64}}}}, "formation_energy_from_the_elements_in_mid_gap": {"about": "The guest comes from its element at 0 K, and any atom that it replaces returns to its own, so no compound limits their chemical potentials. The Fermi level is in the middle of HSE06's gap, and each method has its own lowest charge there. The elements have r²SCAN's structures and magnetic orders in each method, but for weak moments and moves worth under 0.05 eV, and any change that r²SCAN found in a larger supercell is added in each. Unless it's noted otherwise, the r²SCAN and rev-vdW-DF2 values are VASP's, shifted by our DFT code's difference from it on single points in r²SCAN. The HSE06 value comes from the same code and supercells as its levels, with no dispersion forces. The rev-vdW-DF2 value comes from single points in VASP on r²SCAN's structures and spins, at each charge within 0.5 eV of the lowest in r²SCAN. HSE06's and rev-vdW-DF2's formation energies haven't been checked against measurements. HSE06's value rests on elemental Ru, and a hybrid is poorly suited to a metal with partly filled d bands.", "r²SCAN": {"program": "VASP, shifted towards our DFT code", "charge": 2, "energy_eV": 6.58}, "HSE06": {"program": "our DFT code", "charge": 2, "energy_eV": 6.09, "by_charge_with_fermi_level_at_valence_band_top_eV": {"+2": 2.88, "0": 8.01}}, "rev-vdW-DF2": {"program": "VASP, shifted towards our DFT code", "charge": 2, "energy_eV": 6.75}, "agreement": {"on_the_sign": "they agree", "spread_eV": 0.66, "spread_as_percent_of_the_mean_size": 10}}, "explaining_quantities": {"about": "These are for the first supercell, and the charges that came out stable, except those whose energy is only an estimate. Each functional relaxes from the last one's structure, and stops once it's predicted to gain under 8 meV more (16 in r²SCAN, after its first step), so distances may be a few hundredths of an Å off its own minimum, or still the last one's. One k-point can split bonds that should be equal, by as much as 6% for a soft centre in a narrow gap, and so a splitting of that size doesn't show a real distortion. A guest's move off its site may be false too. Orbitals are Kohn–Sham ones at the supercell's one k-point, which misses the band edges, and count from that functional's own valence-band top with no correction for the cell's charge, so they aren't transition levels. The nearest atoms needn't all be bonded.", "host_band_edges_on_r²SCAN's_structure_with_the_mean_potentials_aligned": {"r²SCAN": {"valence_band_top_eV": 0.0, "conduction_band_bottom_eV": 2.33}, "HSE06": {"valence_band_top_eV": -0.56, "conduction_band_bottom_eV": 2.65}}, "host_static_permittivity_in_r²SCAN_principal_values": [9.6, 9.6, 10.6], "r²SCAN": {"moments_and_shares": "within VASP's atomic spheres", "by_charge": {"+3": {"nearest_atoms_Å": {"N": [2.11, 2.11, 2.18, 2.26, 2.26, 2.28], "Ga": [2.31, 2.31, 2.32]}, "largest_move_of_a_host_atom_Å": 0.34, "the_cell's_moment_μB": 1, "moment_on_the_guest_μB": 0.65, "highest_filled_orbital": {"eV": -0.04, "percent_on_the_guest": 53}, "lowest_empty_orbital": {"eV": 0.51, "percent_on_the_guest": 65}}, "+2": {"nearest_atoms_Å": {"N": [2.2, 2.2, 2.2, 2.27, 2.27, 2.27], "Ga": [2.27, 2.27, 2.28, 2.71, 2.71, 2.71]}, "largest_move_of_a_host_atom_Å": 0.3, "the_cell's_moment_μB": 0, "highest_filled_orbital": {"eV": 0.39, "percent_on_the_guest": 67}, "lowest_empty_orbital": {"eV": 2.83, "percent_on_the_guest": 58}}, "+1": {"nearest_atoms_Å": {"N": [2.19, 2.2, 2.28, 2.31, 2.31, 2.52], "Ga": [2.26, 2.27, 2.27, 2.62, 2.64, 2.68]}, "largest_move_of_a_host_atom_Å": 0.29, "percent_of_the_trapped_carrier_on_the_guest": 64}, "0": {"is_settled": false, "nearest_atoms_Å": {"N": [1.83, 2.24, 2.24], "Ga": [2.24, 2.25]}, "largest_move_of_a_host_atom_Å": 0.64, "the_cell's_moment_μB": 0, "highest_filled_orbital": {"eV": 1.97, "percent_on_the_guest": 66}, "lowest_empty_orbital": {"eV": 3.1, "percent_on_the_guest": 62}}, "-1": {"nearest_atoms_Å": {"N": [1.98, 2.18, 2.32], "Ga": [2.22, 2.27, 2.38]}, "largest_move_of_a_host_atom_Å": 0.85, "the_cell's_moment_μB": 1, "moment_on_the_guest_μB": 0.7, "highest_filled_orbital": {"eV": 2.31, "percent_on_the_guest": 67}, "lowest_empty_orbital": {"eV": 3.34, "percent_on_the_guest": 41}}}}, "HSE06": {"moments_and_shares": "Hirshfeld's and Voronoi's, in our DFT code", "by_charge": {"+2": {"nearest_atoms_Å": {"N": [2.18, 2.18, 2.18, 2.25, 2.25, 2.26], "Ga": [2.27, 2.28, 2.29, 2.71, 2.71, 2.72]}, "largest_move_of_a_host_atom_Å": 0.31, "the_cell's_moment_μB": 0, "highest_filled_orbital": {"eV": 0.22, "percent_on_the_guest": 46}, "lowest_empty_orbital": {"eV": 3.93, "percent_on_the_guest": 22}}, "0": {"nearest_atoms_Å": {"N": [1.8, 2.21, 2.22], "Ga": [2.24, 2.24]}, "largest_move_of_a_host_atom_Å": 0.62, "the_cell's_moment_μB": 0, "highest_filled_orbital": {"eV": 1.93, "percent_on_the_guest": 51}, "lowest_empty_orbital": {"eV": 4.22, "percent_on_the_guest": 13}}}}, "DD-RSH-CAM": {"moments_and_shares": "Hirshfeld's and Voronoi's, in our DFT code", "by_charge": {"+3": {"nearest_atoms_Å": {"N": [2.08, 2.08, 2.15, 2.24, 2.25, 2.26], "Ga": [2.31, 2.31, 2.32]}, "largest_move_of_a_host_atom_Å": 0.34, "the_cell's_moment_μB": 1, "moment_on_the_guest_μB": 0.71, "highest_filled_orbital": {"eV": -0.27, "percent_on_the_guest": 15}, "lowest_empty_orbital": {"eV": 2.39, "percent_on_the_guest": 59}}, "+2": {"nearest_atoms_Å": {"N": [2.17, 2.18, 2.18, 2.25, 2.25, 2.25], "Ga": [2.27, 2.27, 2.28, 2.71, 2.71, 2.71]}, "largest_move_of_a_host_atom_Å": 0.3, "the_cell's_moment_μB": 0, "highest_filled_orbital": {"eV": 0.07, "percent_on_the_guest": 40}, "lowest_empty_orbital": {"eV": 4.53, "percent_on_the_guest": 6}}, "+1": {"nearest_atoms_Å": {"N": [2.18, 2.19, 2.28, 2.3, 2.3, 2.51], "Ga": [2.25, 2.26, 2.27, 2.62, 2.63, 2.67]}, "largest_move_of_a_host_atom_Å": 0.27, "the_cell's_moment_μB": 1, "moment_on_the_guest_μB": 0.73, "highest_filled_orbital": {"eV": 1.85, "percent_on_the_guest": 50}, "lowest_empty_orbital": {"eV": 4.64, "percent_on_the_guest": 1}}, "0": {"nearest_atoms_Å": {"N": [1.8, 2.21, 2.22], "Ga": [2.23, 2.24]}, "largest_move_of_a_host_atom_Å": 0.61, "the_cell's_moment_μB": 0, "highest_filled_orbital": {"eV": 1.92, "percent_on_the_guest": 48}, "lowest_empty_orbital": {"eV": 4.77, "percent_on_the_guest": 3}}, "-1": {"nearest_atoms_Å": {"N": [1.95, 2.15, 2.31], "Ga": [2.21, 2.25, 2.38]}, "largest_move_of_a_host_atom_Å": 0.83, "the_cell's_moment_μB": 1, "moment_on_the_guest_μB": 0.7, "highest_filled_orbital": {"eV": 2.38, "percent_on_the_guest": 51}, "lowest_empty_orbital": {"eV": 4.88, "percent_on_the_guest": 5}}}}}, "structure": {"host": {"relaxed_in": "r²SCAN", "relaxed_by": "our DFT code", "cell": {"a": 3.184, "c": 5.184}, "sites": [["Ga", "2b", "1/3", "2/3", 0], ["N", "2b", "1/3", "2/3", 0.3768]], "starting_structure": "a calculated one from the Materials Project"}, "defect_in_r²SCAN": {"supercell_vectors_Å": [[9.552, 0.0, 0.0], [4.776, 8.272, 0.0], [0.0, 0.0, 10.369]], "the_16_nearest_atoms_from_the_guest_by_charge_Å": {"+3": [["N", -0.04, 1.78, 1.14], ["N", 1.52, -0.93, 1.14], ["N", -1.6, -0.92, 1.16], ["N", -1.57, 0.87, -1.37], ["N", -0.03, -1.8, -1.37], ["N", 1.57, 0.91, -1.39], ["Ga", 0.0, 2.09, -0.99], ["Ga", 1.81, -1.04, -0.99], ["Ga", -1.85, -1.07, -0.89], ["Ga", 1.65, 0.95, 1.89], ["Ga", -1.72, 0.94, 1.91], ["Ga", -0.04, -1.96, 1.91], ["Ga", 3.2, 1.85, -0.76], ["Ga", -3.22, 1.83, -0.76], ["Ga", -0.02, -3.71, -0.76], ["N", 3.17, 1.83, 1.17]], "+2": [["N", -1.59, -0.92, 1.21], ["N", 1.59, -0.91, 1.22], ["N", 0.0, 1.83, 1.22], ["N", 1.58, 0.92, -1.34], ["N", 0.0, -1.83, -1.35], ["N", -1.58, 0.91, -1.35], ["Ga", -1.82, -1.05, -0.88], ["Ga", 1.82, -1.05, -0.87], ["Ga", 0.0, 2.11, -0.87], ["Ga", 0.0, -1.91, 1.92], ["Ga", 1.65, 0.96, 1.93], ["Ga", -1.66, 0.95, 1.92], ["Ga", 0.0, -3.69, -0.72], ["Ga", -3.2, 1.85, -0.72], ["Ga", 3.2, 1.85, -0.72], ["Ga", 1.59, 0.92, -3.34]], "+1": [["N", -1.59, -0.94, 1.18], ["N", 1.59, -0.95, 1.18], ["Ga", -0.02, 2.09, -0.87], ["Ga", 1.71, -1.13, -0.96], ["Ga", -1.72, -1.12, -0.98], ["N", 1.57, 0.88, -1.41], ["N", -1.59, 0.89, -1.42], ["N", -0.01, 1.97, 1.22], ["N", 0.0, -2.0, -1.53], ["Ga", 1.61, 0.95, 1.84], ["Ga", -1.62, 0.96, 1.84], ["Ga", 0.0, -1.93, 1.85], ["Ga", 3.17, 1.79, -0.79], ["Ga", -3.19, 1.79, -0.79], ["Ga", 1.57, 0.88, -3.39], ["N", 3.18, 1.82, 1.15]], "0, not settled": [["N", -0.09, 1.82, -0.1], ["N", -1.59, -1.55, 0.29], ["Ga", -1.86, 0.37, 1.2], ["Ga", 1.86, 0.38, 1.2], ["N", 1.6, -1.54, 0.28], ["Ga", 0.0, 1.47, -1.98], ["Ga", 0.01, -2.44, 1.01], ["Ga", -1.55, -1.42, -1.69], ["Ga", 1.56, -1.41, -1.69], ["N", -1.61, 0.43, -2.37], ["N", 1.63, 0.44, -2.37], ["N", 0.01, -2.4, -2.33], ["Ga", -0.01, 3.31, 0.97], ["N", -3.23, 1.34, 0.33], ["N", -1.65, 0.42, 3.08], ["N", 3.23, 1.34, 0.33]], "-1": [["N", 1.23, -1.55, -0.02], ["N", -0.5, 2.1, 0.32], ["Ga", 1.36, 1.29, 1.18], ["Ga", -0.5, -1.91, 1.11], ["N", -2.17, -0.78, 0.3], ["Ga", 1.25, -0.85, -1.84], ["Ga", -2.05, 1.08, 1.02], ["Ga", -0.4, 1.94, -1.65], ["Ga", -2.0, -0.74, -1.66], ["N", 1.24, 1.09, -2.37], ["N", -0.45, -1.72, -2.38], ["N", -2.05, 1.09, -2.32], ["Ga", 2.77, -1.76, 0.95], ["N", 1.23, 1.14, 3.08], ["N", -0.43, -1.73, 3.02], ["N", 2.86, 2.05, 0.33]]}}}, "notes": {"on all the methods": ["Charges from +4 to −2 were calculated, in a supercell of 72 atoms whose images lie 9.6 Å apart. There, at one mean-value k-point, away from Γ, VASP relaxed 86 defect structures with PBEsol, and then, with r²SCAN, the best at each charge that the defect held. A relaxation stops, often at its first step in the second functional, once it is predicted to gain under 4 meV more in the first or 8 meV in the second (16 after its first step), and that gain is counted. One that runs out of steps may have up to 50 meV left. The size correction (after Kumagai and Oba) uses a static permittivity of 9.6 to 10.6 by axis. Of the structures in PBEsol, 56 began from random places, at charges of +4, +3, +2, +1, 0 and −1, and one of these came to no usable end. Where PBEsol left other forms near the best there, the lowest few were relaxed in r²SCAN too. Last, five in PBEsol began from the best structure of a nearby charge. That stage found no clearly lower state that is counted.", "Only its likeliest places and some random ones were calculated, so a lower one may have been missed.", "A guest that takes a host atom's site, and leaves that atom between the others, can count as this defect too, but the search often misses such forms. The values aren't compared with those of the two as separate defects, which may cost less.", "Only the nearest neighbours are listed, so longer bonds may be left out.", "Every value leaves out spin–orbit coupling, which in r²SCAN hardly changes the host's gap.", "The host was relaxed with its symmetry kept. On a coarser k-mesh that both codes took, VASP's gap with the supercell's PAW files differs from our DFT code's in HSE06 by −0.009 eV (−0.3%), and in DD-RSH-CAM by −0.003 eV (−0.1%).", "DD-RSH-CAM's share of exact exchange comes from the electronic permittivity in r²SCAN, and wasn't made self-consistent. Fitted to the screening in the random-phase approximation on r²SCAN's bands, its inverse range is 1.44 Å⁻¹.", "The search can still miss a lower structure. In 91 settled defects of a random sample, twelve further random starting structures at each charge that they held lowered the least energy at some Fermi level by over 0.1 eV in 11, in r²SCAN's first supercell. The median of those falls was 0.4 eV (17% of the gap), and the largest 1.9 eV. Counting unstable charges too, 27 of 424 states fell by over 0.1 eV. This record's values include no such further random structures.", "To scale any error here, 0.1 eV is 3.1% of this crystal's gap in HSE06. The tests and other runs of ours that the methods' notes cite mostly used earlier builds of the programs."], "on r²SCAN": ["Aligned by the mean electrostatic potential, HSE06's valence-band top lies 0.56 eV below r²SCAN's, and its conduction-band bottom 0.32 eV above r²SCAN's, whose gap is 2.33 eV with the supercell's settings. Unless it is said below, a deep level stays put while those edges move, so its depth changes by that edge's shift.", "With r²SCAN, VASP also relaxed the states that are stable or nearly so in a larger supercell, of 140 atoms whose images lie 12.2 Å apart, and corrected them likewise. That changed their energies by −0.21 eV at +4, −0.22 eV at +3, −0.18 eV at +2, −0.06 eV at +1, −0.05 eV at +1 with the electron trapped, −0.07 eV at 0 and −0.25 eV at −1. The results include those changes, while the structures are the first cell's. Any other charge takes the change of the nearest one that was repeated without a trapped carrier. Counting from the valence-band top, the first cell alone gave (+3/+2) at 0.11 eV; (+2/+1) at 2.30 eV; (+1/0) unsettled at 2.59 eV. A still larger cell might move (+2/+1), (0/−1) and the formation energy by up to as much again, either way.", "At the level (+2/+1) the electron is localised on a single Ru (one with 6 N neighbours). Its energy is taken from the orbital that it fills, in the distorted cell with that orbital empty, since r²SCAN would spread it out, and moves with the conduction-band bottom from r²SCAN to HSE06.", "At a charge of +2, it has 6 N at 2.20 to 2.27 Å and 3 Ga at 2.28 Å. At a charge of +3, with one unpaired electron and 66% of the atoms' spin on one Ru, it has 6 N at 2.11 to 2.28 Å and 3 Ga at 2.31 Å. At a charge of 0, it has 1 N at 1.83 Å. At a charge of −1, with one unpaired electron and 71% of the atoms' spin on one Ru, it has 3 N at 1.98 to 2.32 Å and 3 Ga at 2.22 to 2.38 Å, and one N atom has moved 0.9 Å away from it. At a charge of +1 the defect has the localised electron. 64% of its orbital is on one Ru, with 17% in all on two N nearby. The Ru's 6 bonds to N, of 2.20 to 2.27 Å, change by between −0.01 and +0.25 Å.", "From its element at 0 K, whatever else that would form, it costs 0.79 eV less.", "At a charge of +1 the defect can capture a hole from the valence-band top, which frees 2.43 eV. The atoms then move, by 2.6 amu^½ Å in mass-weighted distance, and give 0.84 eV to phonons, so the emission peaks at 1.59 eV. That relaxation includes its change of +0.02 eV from the first supercell to the larger one in r²SCAN, since that cell changed the two charges' energies unequally. Of the first supercell's 0.82 eV, 0.15 eV is the correction for the cell's size, mostly for the ions' polarisation beyond it. The motion and its forces are only those within the cell. By the forces that set off that motion, the phonons' mean energy is 63 meV, and so the Huang–Rhys factor is 13. That makes the band 0.54 eV wide at half its height in the cold, and 0.59 eV at 300 K. The two states' parabolas cross 0.76 eV up, which is the classical barrier to capture without light. Any error in HSE06's gap passes into these energies. Stiff modes rule the phonons' mean energy, so the Huang–Rhys factor is a lower bound. This isn't the light of a transition within Ru's own d or f shells, which wasn't calculated. In our tests of an earlier version of this method in GaN, emission peaks were 0.15 to 0.9 eV too low, or 4 to 26% of its gap.", "Where Ru has a partly filled d or f shell, its levels are less sure, since r²SCAN misplaces such a shell. The spin isn't settled, since in the first supercell, with two unpaired electrons the charge of 0 lies only about 0.14 eV higher than with none. That near the valence-band top, and at so high a charge, (+3/+2) may not lie in the gap at all, given the error of the correction for the cell's size.", "N₂ is taken as no richer than at 1000 K and 1 bar, and all else is at 0 K.", "At a charge of +4 and −2, where it isn't stable, the last carriers may be the band's own, which only so small a cell holds near the defect. The size correction reaches 4.1 eV in the first supercell, so the energy at a charge of +4 and +3 is less sure. The level (+3/+2) lies inside r²SCAN's own valence band, and would leave the gap if it moved with that edge to HSE06's. The level (0/−1) lies inside r²SCAN's own conduction band, and would leave the gap if it moved with that edge to HSE06's. The level (0/−1) lies so near the conduction-band bottom that the charge −1 may not be stable. The charge +1 is stable by only 0.07 eV, which is within this method's error, so it may not be stable at all. HSE06 often makes so wide a gap too narrow, by a few tenths of an eV or, in the widest, by over 2 eV, so levels may lie further from one edge or both than is given, and one just inside the true gap may be missed. The edges' error also passes into the formation energies of charged states, and of those with a shallow or localised carrier.", "The chemical potentials rest on energies at 0 K in r²SCAN, by our DFT code, of the elements, the host and any competing phases, each relaxed within its symmetry and searched for lower magnetic states in small cells. Those phases were picked from lists of known and predicted crystals by earlier calculations and learned potentials' estimates, so one may have been missed. Unmeasured cells that seem to be only the host with a little of the guest weren't counted."], "on HSE06": ["Our DFT code then relaxed the perfect cell and nine of the defect's structures in HSE06, on the same lattice. The perfect cell's atoms hardly moved. The valence-band top and the gap of 3.21 eV are HSE06's by our DFT code for the crystal's own cell, whose atoms were relaxed likewise, but on a k-mesh and with its symmetry kept. That hardly changed the gap.", "At each structure's end our DFT code searched for a lower electronic state, with the net spin free. The atoms were held in that search, so it can miss a state that is lower only once they have moved. For the states that count it found none more than 0.03 eV lower.", "With r²SCAN, VASP also relaxed the states that are stable or nearly so in a larger supercell, of 140 atoms whose images lie 12.2 Å apart, and corrected them likewise. That changed their energies by −0.21 eV at +4, −0.22 eV at +3, −0.18 eV at +2, −0.05 eV at +1, −0.07 eV at 0 and −0.25 eV at −1. HSE06 wasn't run in that cell, and its energies at those charges are given the same changes. A still larger cell might move a level by up to as much again, either way. Any other charge takes the change of the nearest one that was repeated without a trapped carrier. Where its own electron is spread and not trapped, that state takes the change of the one without it.", "As the Fermi level rises through the gap, the defect's charge goes from +2 to 0. (+2/0) lies 2.56 eV above the valence-band top and 0.65 eV below the conduction-band bottom. It takes more than one electron at once, but there the charge +1 lies 0.07 eV higher, so near that a negative U isn't shown. No negative state was found to be stable in the gap (though the crossing (0/−1) lies only 0.03 eV inside the conduction band).", "Counting from the valence-band top, the study from r²SCAN's energies, in the same gap, has (+3/+2) at 0.15 eV; (+2/+1) at 2.43 eV; (+1/0) at 2.58 eV; (0/−1) at 3.21 eV. That study's energy at a charge of +1 isn't plain r²SCAN's, whose self-interaction tends to spread a carrier. The trapped electron's energy is taken from its orbital, as calculated in the same structure without that carrier.", "At a charge of +2, it has 6 N at 2.18 to 2.26 Å and 3 Ga at 2.28 Å. At a charge of 0, it has 1 N at 1.80 Å.", "The defect's own relaxation in HSE06 gained 0.05 eV at +4, 0.04 eV at +3, 0.02 eV at +2, 0.01 eV at +1, 0.03 eV at 0, 0.03 eV at −1 and 0.02 eV at −2. With self-interaction taken out, the study in r²SCAN traps an electron 0.78 eV from the conduction-band bottom, at a charge of +1. Methods can differ by half an eV or more on such a carrier, even on one structure.", "The following capture's numbers are only for information, and aren't settled, since one of its two states isn't counted as stable. At a charge of 0 the defect can capture a hole from the valence-band top, which frees 2.50 eV. The atoms then move, by 11.4 amu^½ Å in mass-weighted distance, and give 0.63 eV to phonons, so the emission peaks at 1.86 eV. Of that relaxation, 0.18 eV is the correction for the cell's size, mostly for the ions' polarisation beyond it. The motion and its forces are only those within the cell. By the forces that set off that motion, the phonons' mean energy is 58 meV, and so the Huang–Rhys factor is 11. That makes the band 0.45 eV wide at half its height in the cold, and 0.50 eV at 300 K. The two states' parabolas cross 1.4 eV up, which is the classical barrier to capture without light. Any error in HSE06's gap passes into these energies. This capture is at the level (+1/0), 2.50 eV above the valence-band top and 0.72 eV below the conduction-band bottom. That isn't among the levels above, since the state at a charge of +1 misses being stable by 0.07 eV where it comes nearest. In that state, with one unpaired electron and 69% of the atoms' spin on one Ru, it has 6 N at 2.18 to 2.53 Å and 5 Ga at 2.25 to 2.63 Å.", "Where Ru has a partly filled d or f shell, its levels are less sure, since its starting structures and spins come from semilocal functionals, and a hybrid too can misplace such a shell.", "HSE06 often makes so wide a gap too narrow, by a few tenths of an eV or, in the widest, by over 2 eV, so levels may lie further from one edge or both than is given, and one just inside the true gap may be missed."], "on DD-RSH-CAM": ["Our DFT code then relaxed the perfect cell and nine of the defect's structures in DD-RSH-CAM, on the same lattice. The perfect cell's atoms hardly moved. The valence-band top and the gap of 3.63 eV are DD-RSH-CAM's by our DFT code for the crystal's own cell, whose atoms were relaxed likewise, but on a k-mesh and with its symmetry kept. That hardly changed the gap. DD-RSH-CAM's share of exact exchange falls from 100% at short range to 18% at long range, which is the inverse of the crystal's electronic permittivity, and is half way between at 0.3 Å.", "At each structure's end our DFT code searched for a lower electronic state, with the net spin free. The atoms were held in that search, so it can miss a state that is lower only once they have moved. For the states that count it found none more than 0.03 eV lower.", "With r²SCAN, VASP also relaxed the states that are stable or nearly so in a larger supercell, of 140 atoms whose images lie 12.2 Å apart, and corrected them likewise. That changed their energies by −0.21 eV at +4, −0.22 eV at +3, −0.18 eV at +2, −0.05 eV at +1, −0.07 eV at 0 and −0.25 eV at −1. DD-RSH-CAM wasn't run in that cell, and its energies at those charges are given the same changes. A still larger cell might move a level by up to as much again, either way. Any other charge takes the change of the nearest one that was repeated without a trapped carrier. Where its own electron is spread and not trapped, that state takes the change of the one without it.", "As the Fermi level rises through the gap, the defect's charge goes from +3 to +2, then +1, then 0, then −1. (+3/+2) lies 0.30 eV above the valence-band top and 3.33 eV below the conduction-band bottom. (+2/+1) lies 3.01 eV above the valence-band top and 0.63 eV below the conduction-band bottom. (+1/0) lies 3.17 eV above the valence-band top and 0.47 eV below the conduction-band bottom. (0/−1) lies 3.58 eV above the valence-band top and 0.06 eV below the conduction-band bottom.", "Counting from the valence-band top, the study from r²SCAN's energies, in HSE06's gap of 3.2 eV, has (+3/+2) at 0.15 eV; (+2/+1) at 2.43 eV; (+1/0) at 2.58 eV; (0/−1) at 3.21 eV. That puts (+3/+2) 3.06 eV, (+2/+1) 0.78 eV, (+1/0) 0.64 eV and (0/−1) 0.01 eV below HSE06's conduction-band bottom. That study's energy at a charge of +1 isn't plain r²SCAN's, whose self-interaction tends to spread a carrier. The trapped electron's energy is taken from its orbital, as calculated in the same structure without that carrier.", "At a charge of +2, it has 6 N at 2.17 to 2.25 Å and 3 Ga at 2.27 Å. At a charge of +3, with one unpaired electron and 68% of the atoms' spin on one Ru, it has 6 N at 2.08 to 2.26 Å and 3 Ga at 2.31 Å. At a charge of +1, with one unpaired electron and 70% of the atoms' spin on one Ru, it has 6 N at 2.18 to 2.51 Å and 5 Ga at 2.25 to 2.63 Å. At a charge of 0, it has 1 N at 1.80 Å. At a charge of −1, with one unpaired electron and 68% of the atoms' spin on one Ru, it has 3 N at 1.95 to 2.31 Å and 2 Ga at 2.21 to 2.25 Å, and one N atom has moved 0.8 Å away from it.", "The defect's own relaxation in DD-RSH-CAM gained 0.08 eV at +4, 0.06 eV at +3, 0.03 eV at +2, 0.01 eV at +1, 0.05 eV at 0, 0.04 eV at −1 and 0.03 eV at −2. With self-interaction taken out, the study in r²SCAN traps an electron 0.78 eV from the conduction-band bottom, at a charge of +1. Methods can differ by half an eV or more on such a carrier, even on one structure.", "At a charge of +1 the defect can capture a hole from the valence-band top, which frees 3.01 eV. The atoms then move, by 2.6 amu^½ Å in mass-weighted distance, and give 0.97 eV to phonons, so the emission peaks at 2.04 eV. That relaxation includes its change of +0.02 eV from the first supercell to the larger one in r²SCAN, since that cell changed the two charges' energies unequally. Of the first supercell's 0.95 eV, 0.17 eV is the correction for the cell's size, mostly for the ions' polarisation beyond it. The motion and its forces are only those within the cell. By the forces that set off that motion, the phonons' mean energy is 66 meV, and so the Huang–Rhys factor is 15. That makes the band 0.60 eV wide at half its height in the cold, and 0.64 eV at 300 K. The two states' parabolas cross 1.1 eV up, which is the classical barrier to capture without light. Any error in DD-RSH-CAM's gap passes into these energies. Stiff modes rule the phonons' mean energy, so the Huang–Rhys factor is a lower bound. This isn't the light of a transition within Ru's own d or f shells, which wasn't calculated. This hybrid's light, as it's calculated here, wasn't checked against measurement.", "Where Ru has a partly filled d or f shell, its levels are less sure, since its starting structures and spins come from semilocal functionals, and a hybrid too can misplace such a shell.", "The charge +1 is stable by only 0.08 eV, which is within this method's error, so it may not be stable at all. The level (0/−1) lies so near the conduction-band bottom that the charge −1 may not be stable."]}, "run_times": ["HSE06 single point, with a search for lower states, in our DFT code (72 atoms): 183 s on 8 vCPUs (AMD EPYC).", "HSE06 relaxation, with a search for lower states, in our DFT code (72 atoms): 93 s on 8 vCPUs (AMD EPYC).", "HSE06 band edges of the host in our DFT code (4 atoms): 6 s on 16 vCPUs (AMD EPYC).", "HSE06 relaxation of the host's own cell in our DFT code (4 atoms): 14 s on 8 vCPUs (Intel Xeon).", "HSE06 band edges of the host in our DFT code (4 atoms): 13 s on 8 vCPUs (AMD EPYC).", "HSE06 relaxation, with a search for lower states, in our DFT code, 9 runs (73 atoms): 16 to 34 s each on one H200.", "DD-RSH-CAM single point, with a search for lower states, in our DFT code (72 atoms): 326 s on 8 vCPUs (AMD EPYC).", "DD-RSH-CAM relaxation, with a search for lower states, in our DFT code (72 atoms): 157 s on 8 vCPUs (AMD EPYC).", "DD-RSH-CAM band edges of the host in our DFT code (4 atoms): 7 s on 16 vCPUs (AMD EPYC).", "DD-RSH-CAM relaxation of the host's own cell in our DFT code (4 atoms): 15 s on 8 vCPUs (AMD EPYC).", "DD-RSH-CAM band edges of the host in our DFT code (4 atoms): 21 s on 8 vCPUs (Intel Xeon).", "DD-RSH-CAM relaxation, with a search for lower states, in our DFT code, 9 runs (73 atoms): 26 to 52 s each on one H200.", "HSE06 single point, with a search for lower states, in our DFT code (73 atoms): 18 s on one H200.", "DD-RSH-CAM single point, with a search for lower states, in our DFT code (73 atoms): 11 s on one H200.", "HSE06 single point of a reference in our DFT code (2 atoms): 31 s on 8 vCPUs (AMD EPYC).", "r²SCAN single point, with a search for lower states, in our DFT code, 6 runs (72 to 73 atoms): 39 to 179 s each on 8 vCPUs (AMD EPYC, Intel Xeon).", "r²SCAN single point of a reference in our DFT code (2 atoms): 7 s on 8 vCPUs (AMD EPYC).", "G₀W₀ of the host in our DFT code (4 atoms): 4 s on 32 vCPUs (AMD EPYC).", "G₀W₀ of a doped supercell in our DFT code, 2 runs (73 atoms): 51 to 118 s each on 16 vCPUs (AMD EPYC)."]}